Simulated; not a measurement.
{"material": "amorphous Sc₀.₈Ga₀.₂O₁.₅ on GaN", "family": "amorphous insulators on GaN and silicon carbide", "design": {"channel": "GaN", "host": "Sc", "guest": "Ga", "share": 0.2, "nitrogen": 0}, "what": "one periodic stack of amorphous Sc₀.₈Ga₀.₂O₁.₅ and GaN(0001), with two interfaces", "formula": "Ga129Sc37H18N120O78", "method": "Quenched from the melt with the learned potential PET-MAD, and partly relaxed in r²SCAN with the channel's inner planes held. The barriers use this stack's line-up, HSE06 edges for the channel, and dielectric-dependent PBE0 edges for the vibrating glass. The channel is two mirrored halves, whose backs are capped with hydrogen and face each other across a gap.", "check_against_measurements": {"summary": "Barriers for holes were compared with 18 photoemission values from three groups, mostly of simple oxides on GaN. A change of insulator within one group's values was 0.63 eV off, against 1.03 eV for predicting no change, but among the metal oxides alone it was hardly better than predicting no change. Barriers for electrons failed the same check (1.6 eV off, no better than no change), and oxynitrides, the interface's own dipole and the other properties are unchecked.", "properties": {"barrier for holes": {"bar": "missed, with an error in a change of 0.63 eV, where 0.5 was allowed and predicting no change gives 1.03", "least_change_taken_as_resolved": "0.65 eV"}}, "failed": {"barrier for electrons": "an error in a change of 1.63 eV, against a bar of 0.50 and 1.60 for predicting no change"}}, "known_limit": "Against 12 measured cases on GaN and SiC, ten of this method's conduction edges were within about 0.8 eV, as often high as low. MgO's was about 3 eV too low, and that of an oxide of Al and Ti 1.5 eV too high. So a change in the barrier for electrons between insulators was no better than predicting none.", "caveats": ["By our own rule, a cell is partly crystallised if its cations' strongest Bragg peak is over half a perfect crystal's. Glassy ones have 0.15 to 0.4 of it, and some lie between.", "The hybrid's gaps of these glasses can miss those of real films by about 2 eV either way. Silica's is 9.9 eV against a measured 8.9 (Afanas'ev and Stesmans, 2000), and MgO's barriers on GaN are 2.3 eV for holes and 0.1 for electrons, against a measured 1.2 and 2.8 (Supardan and colleagues, 2019)."], "quench_ps": 13.8, "partly_crystallised": false, "strongest_bragg_peak_of_the_cations": 0.484, "barriers_ev": {"electrons": 1.724, "holes": 0.9}, "r2scan_gap_at_one_k_point_ev": 2.064, "largest_force_left_ev_angstrom": 0.087, "structure_from_learned_potential": {"lattice_angstrom": [[9.567, 5.524, 0.0], [-9.567, 5.524, 0.0], [0.0, 0.0, 46.669]], "sites_fractional": [["Ga", 0.0008, 0.5027, 0.6033], ["Ga", 0.1683, 0.8352, 0.6022], ["Ga", 0.0019, 0.0006, 0.6011], ["Ga", 0.1717, 0.3363, 0.6011], ["Ga", 0.3333, 0.6689, 0.6013], ["Ga", 0.335, 0.1693, 0.601], ["Ga", 0.5036, 0.5019, 0.5996], ["Ga", 0.6695, 0.8349, 0.6019], ["Ga", 0.502, 0.0007, 0.6023], ["Ga", 0.6686, 0.3341, 0.6011], ["Ga", 0.836, 0.6674, 0.6012], ["Ga", 0.8339, 0.1668, 0.6017], ["N", 0.1676, 0.6688, 0.588], ["N", 0.3366, 0.0027, 0.5881], ["N", 0.1682, 0.1676, 0.5873], ["N", 0.336, 0.5034, 0.5875], ["N", 0.5028, 0.8354, 0.5881], ["N", 0.5011, 0.334, 0.5871], ["N", 0.6692, 0.6694, 0.5873], ["N", 0.8349, 0.0002, 0.5876], ["N", 0.6677, 0.1667, 0.5879], ["N", 0.834, 0.5002, 0.5875], ["N", 0.0023, 0.8339, 0.5877], ["N", 0.0023, 0.3352, 0.5888], ["Ga", 0.1664, 0.6668, 0.5461], ["Ga", 0.3339, 0.0002, 0.546], ["Ga", 0.1669, 0.1667, 0.5456], ["Ga", 0.3335, 0.5006, 0.5455], ["Ga", 0.5006, 0.8338, 0.546], ["Ga", 0.5002, 0.3331, 0.5454], ["Ga", 0.6674, 0.6675, 0.5455], ["Ga", 0.8334, 0.9999, 0.5458], ["Ga", 0.6667, 0.1664, 0.5459], ["Ga", 0.8337, 0.5, 0.5459], ["Ga", 0.0006, 0.8333, 0.5458], ["Ga", 0.0002, 0.3339, 0.5463], ["N", 0.0, 0.5, 0.5318], ["N", 0.1667, 0.8333, 0.5318], ["N", 0.0, 0.0, 0.5318], ["N", 0.1667, 0.3333, 0.5318], ["N", 0.3333, 0.6667, 0.5318], ["N", 0.3333, 0.1667, 0.5318], ["N", 0.5, 0.5, 0.5318], ["N", 0.6667, 0.8333, 0.5318], ["N", 0.5, 0.0, 0.5318], ["N", 0.6667, 0.3333, 0.5318], ["N", 0.8333, 0.6667, 0.5318], ["N", 0.8333, 0.1667, 0.5318], ["Ga", 0.0, 0.5, 0.4899], ["Ga", 0.1667, 0.8333, 0.4899], ["Ga", 0.0, 0.0, 0.4899], ["Ga", 0.1667, 0.3333, 0.4899], ["Ga", 0.3333, 0.6667, 0.4899], ["Ga", 0.3333, 0.1667, 0.4899], ["Ga", 0.5, 0.5, 0.4899], ["Ga", 0.6667, 0.8333, 0.4899], ["Ga", 0.5, 0.0, 0.4899], ["Ga", 0.6667, 0.3333, 0.4899], ["Ga", 0.8333, 0.6667, 0.4899], ["Ga", 0.8333, 0.1667, 0.4899], ["N", 0.1667, 0.6667, 0.4762], ["N", 0.3333, 1.0, 0.4762], ["N", 0.1667, 0.1667, 0.4762], ["N", 0.3333, 0.5, 0.4762], ["N", 0.5, 0.8333, 0.4762], ["N", 0.5, 0.3333, 0.4762], ["N", 0.6667, 0.6667, 0.4762], ["N", 0.8333, 1.0, 0.4762], ["N", 0.6667, 0.1667, 0.4762], ["N", 0.8333, 0.5, 0.4762], ["N", 0.0, 0.8333, 0.4762], ["N", 1.0, 0.3333, 0.4762], ["Ga", 0.1667, 0.6667, 0.4343], ["Ga", 0.3333, 1.0, 0.4343], ["Ga", 0.1667, 0.1667, 0.4343], ["Ga", 0.3333, 0.5, 0.4343], ["Ga", 0.5, 0.8333, 0.4343], ["Ga", 0.5, 0.3333, 0.4343], ["Ga", 0.6667, 0.6667, 0.4343], ["Ga", 0.8333, 1.0, 0.4343], ["Ga", 0.6667, 0.1667, 0.4343], ["Ga", 0.8333, 0.5, 0.4343], ["Ga", 0.0, 0.8333, 0.4343], ["Ga", 1.0, 0.3333, 0.4343], ["N", 0.0, 0.5, 0.4205], ["N", 0.1667, 0.8333, 0.4205], ["N", 0.0, 0.0, 0.4205], ["N", 0.1667, 0.3333, 0.4205], ["N", 0.3333, 0.6667, 0.4205], ["N", 0.3333, 0.1667, 0.4205], ["N", 0.5, 0.5, 0.4205], ["N", 0.6667, 0.8333, 0.4205], ["N", 0.5, 0.0, 0.4205], ["N", 0.6667, 0.3333, 0.4205], ["N", 0.8333, 0.6667, 0.4205], ["N", 0.8333, 0.1667, 0.4205], ["Ga", 0.0, 0.5, 0.3786], ["Ga", 0.1667, 0.8333, 0.3786], ["Ga", 0.0, 0.0, 0.3786], ["Ga", 0.1667, 0.3333, 0.3786], ["Ga", 0.3333, 0.6667, 0.3786], ["Ga", 0.3333, 0.1667, 0.3786], ["Ga", 0.5, 0.5, 0.3786], ["Ga", 0.6667, 0.8333, 0.3786], ["Ga", 0.5, 0.0, 0.3786], ["Ga", 0.6667, 0.3333, 0.3786], ["Ga", 0.8333, 0.6667, 0.3786], ["Ga", 0.8333, 0.1667, 0.3786], ["N", 0.1667, 0.6667, 0.3649], ["N", 0.3333, 1.0, 0.3649], ["N", 0.1667, 0.1667, 0.3649], ["N", 0.3333, 0.5, 0.3649], ["N", 0.5, 0.8333, 0.3649], ["N", 0.5, 0.3333, 0.3649], ["N", 0.6667, 0.6667, 0.3649], ["N", 0.8333, 1.0, 0.3649], ["N", 0.6667, 0.1667, 0.3649], ["N", 0.8333, 0.5, 0.3649], ["N", 0.0, 0.8333, 0.3649], ["N", 1.0, 0.3333, 0.3649], ["H", 0.3333, 1.0, 0.343], ["H", 0.1667, 0.1667, 0.343], ["H", 0.3333, 0.5, 0.343], ["H", 0.5, 0.8333, 0.343], ["H", 0.6667, 0.6667, 0.343], ["H", 0.6667, 0.1667, 0.343], ["H", 0.8333, 0.5, 0.343], ["H", 0.0, 0.8333, 0.343], ["H", 1.0, 0.3333, 0.343], ["Ga", 0.0042, 0.4998, 0.0003], ["Ga", 0.1714, 0.8351, 0.0018], ["Ga", 0.0035, 0.0001, 0.9992], ["Ga", 0.1716, 0.3355, 0.9986], ["Ga", 0.3397, 0.6671, 0.9993], ["Ga", 0.3392, 0.1662, 0.9999], ["Ga", 0.5008, 0.498, 0.0025], ["Ga", 0.6717, 0.8391, 0.0016], ["Ga", 0.5027, 0.0011, 0.9991], ["Ga", 0.6705, 0.3353, 0.9984], ["Ga", 0.8438, 0.6686, 0.0016], ["Ga", 0.839, 0.1682, 0.9997], ["N", 0.1719, 0.667, 0.0134], ["N", 0.3378, 0.001, 0.0143], ["N", 0.1717, 0.1682, 0.0123], ["N", 0.3361, 0.501, 0.0141], ["N", 0.5027, 0.8349, 0.0138], ["N", 0.5042, 0.3331, 0.014], ["N", 0.6717, 0.6681, 0.013], ["N", 0.8389, 0.0027, 0.0143], ["N", 0.6703, 0.1684, 0.0122], ["N", 0.8368, 0.4985, 0.0139], ["N", 0.0058, 0.8362, 0.0147], ["N", 0.0052, 0.3343, 0.0138], ["Ga", 0.1674, 0.6664, 0.0555], ["Ga", 0.3343, 0.0004, 0.0558], ["Ga", 0.1674, 0.1671, 0.0549], ["Ga", 0.3329, 0.5, 0.0558], ["Ga", 0.4998, 0.8336, 0.0556], ["Ga", 0.5008, 0.3327, 0.0558], ["Ga", 0.6675, 0.6671, 0.0557], ["Ga", 0.8346, 0.0009, 0.0558], ["Ga", 0.6672, 0.167, 0.0548], ["Ga", 0.8335, 0.4991, 0.0557], ["Ga", 0.0009, 0.8343, 0.0561], ["Ga", 0.0009, 0.3333, 0.0554], ["N", 0.0, 0.5, 0.0694], ["N", 0.1667, 0.8333, 0.0694], ["N", 0.0, 0.0, 0.0694], ["N", 0.1667, 0.3333, 0.0694], ["N", 0.3333, 0.6667, 0.0694], ["N", 0.3333, 0.1667, 0.0694], ["N", 0.5, 0.5, 0.0694], ["N", 0.6667, 0.8333, 0.0694], ["N", 0.5, 0.0, 0.0694], ["N", 0.6667, 0.3333, 0.0694], ["N", 0.8333, 0.6667, 0.0694], ["N", 0.8333, 0.1667, 0.0694], ["Ga", 0.0, 0.5, 0.1113], ["Ga", 0.1667, 0.8333, 0.1113], ["Ga", 0.0, 0.0, 0.1113], ["Ga", 0.1667, 0.3333, 0.1113], ["Ga", 0.3333, 0.6667, 0.1113], ["Ga", 0.3333, 0.1667, 0.1113], ["Ga", 0.5, 0.5, 0.1113], ["Ga", 0.6667, 0.8333, 0.1113], ["Ga", 0.5, 0.0, 0.1113], ["Ga", 0.6667, 0.3333, 0.1113], ["Ga", 0.8333, 0.6667, 0.1113], ["Ga", 0.8333, 0.1667, 0.1113], ["N", 0.1667, 0.6667, 0.125], ["N", 0.3333, 1.0, 0.125], ["N", 0.1667, 0.1667, 0.125], ["N", 0.3333, 0.5, 0.125], ["N", 0.5, 0.8333, 0.125], ["N", 0.5, 0.3333, 0.125], ["N", 0.6667, 0.6667, 0.125], ["N", 0.8333, 1.0, 0.125], ["N", 0.6667, 0.1667, 0.125], ["N", 0.8333, 0.5, 0.125], ["N", 0.0, 0.8333, 0.125], ["N", 1.0, 0.3333, 0.125], ["Ga", 0.1667, 0.6667, 0.167], ["Ga", 0.3333, 1.0, 0.167], ["Ga", 0.1667, 0.1667, 0.167], ["Ga", 0.3333, 0.5, 0.167], ["Ga", 0.5, 0.8333, 0.167], ["Ga", 0.5, 0.3333, 0.167], ["Ga", 0.6667, 0.6667, 0.167], ["Ga", 0.8333, 1.0, 0.167], ["Ga", 0.6667, 0.1667, 0.167], ["Ga", 0.8333, 0.5, 0.167], ["Ga", 0.0, 0.8333, 0.167], ["Ga", 1.0, 0.3333, 0.167], ["N", 0.0, 0.5, 0.1807], ["N", 0.1667, 0.8333, 0.1807], ["N", 0.0, 0.0, 0.1807], ["N", 0.1667, 0.3333, 0.1807], ["N", 0.3333, 0.6667, 0.1807], ["N", 0.3333, 0.1667, 0.1807], ["N", 0.5, 0.5, 0.1807], ["N", 0.6667, 0.8333, 0.1807], ["N", 0.5, 0.0, 0.1807], ["N", 0.6667, 0.3333, 0.1807], ["N", 0.8333, 0.6667, 0.1807], ["N", 0.8333, 0.1667, 0.1807], ["Ga", 0.0, 0.5, 0.2226], ["Ga", 0.1667, 0.8333, 0.2226], ["Ga", 0.0, 0.0, 0.2226], ["Ga", 0.1667, 0.3333, 0.2226], ["Ga", 0.3333, 0.6667, 0.2226], ["Ga", 0.3333, 0.1667, 0.2226], ["Ga", 0.5, 0.5, 0.2226], ["Ga", 0.6667, 0.8333, 0.2226], ["Ga", 0.5, 0.0, 0.2226], ["Ga", 0.6667, 0.3333, 0.2226], ["Ga", 0.8333, 0.6667, 0.2226], ["Ga", 0.8333, 0.1667, 0.2226], ["N", 0.1667, 0.6667, 0.2363], ["N", 0.3333, 1.0, 0.2363], ["N", 0.1667, 0.1667, 0.2363], ["N", 0.3333, 0.5, 0.2363], ["N", 0.5, 0.8333, 0.2363], ["N", 0.5, 0.3333, 0.2363], ["N", 0.6667, 0.6667, 0.2363], ["N", 0.8333, 1.0, 0.2363], ["N", 0.6667, 0.1667, 0.2363], ["N", 0.8333, 0.5, 0.2363], ["N", 0.0, 0.8333, 0.2363], ["N", 1.0, 0.3333, 0.2363], ["H", 0.3333, 1.0, 0.2582], ["H", 0.1667, 0.1667, 0.2582], ["H", 0.3333, 0.5, 0.2582], ["H", 0.5, 0.8333, 0.2582], ["H", 0.6667, 0.6667, 0.2582], ["H", 0.6667, 0.1667, 0.2582], ["H", 0.8333, 0.5, 0.2582], ["H", 0.0, 0.8333, 0.2582], ["H", 1.0, 0.3333, 0.2582], ["O", 0.7298, 0.4886, 0.7688], ["O", 0.996, 0.5229, 0.6411], ["Sc", 0.3028, 0.1599, 0.8839], ["O", 0.4815, 0.3878, 0.7998], ["O", 0.983, 0.3473, 0.6894], ["Sc", 0.3579, 0.8296, 0.7757], ["Sc", 0.5815, 0.2782, 0.7822], ["O", 0.9043, 0.3968, 0.9068], ["O", 0.5616, 0.5605, 0.7408], ["O", 0.3678, 0.6685, 0.7525], ["Sc", 0.0216, 0.8501, 0.9331], ["O", 0.4998, 0.8116, 0.6891], ["O", 0.3415, 0.8398, 0.9147], ["O", 0.8339, 0.8235, 0.9147], ["Sc", 0.1149, 0.8155, 0.7208], ["Sc", 0.5226, 0.7554, 0.8245], ["Ga", 0.691, 0.9661, 0.8712], ["Sc", 0.84, 0.2725, 0.7214], ["O", 0.864, 0.1705, 0.9607], ["O", 0.0069, 0.9989, 0.6409], ["O", 0.1891, 0.3326, 0.6408], ["O", 0.0234, 0.6799, 0.9168], ["O", 0.1454, 0.6871, 0.6941], ["O", 0.3796, 0.1647, 0.9609], ["O", 0.0797, 0.0359, 0.7474], ["O", 0.0437, 0.3872, 0.8531], ["Sc", 0.6866, 0.501, 0.6637], ["O", 0.9538, 0.689, 0.7454], ["Sc", 0.3143, 0.8499, 0.8703], ["O", 0.1935, 0.1749, 0.7964], ["Sc", 0.1785, 0.4987, 0.755], ["O", 0.6279, 0.7107, 0.796], ["Sc", 0.8433, 0.8328, 0.6657], ["O", 0.6757, 0.7986, 0.857], ["Sc", 0.3139, 0.8207, 0.6661], ["O", 0.8208, 0.6706, 0.6405], ["Sc", 0.4878, 0.0676, 0.7276], ["O", 0.6718, 0.36, 0.9585], ["O", 0.8499, 0.0103, 0.6872], ["Sc", 0.0618, 0.2011, 0.7715], ["O", 0.6831, 0.9708, 0.9105], ["Sc", 0.8667, 0.2858, 0.8233], ["O", 0.6924, 0.5395, 0.9146], ["Sc", 0.0077, 0.3315, 0.9365], ["Ga", 0.3496, 0.3505, 0.6608], ["Ga", 0.3336, 0.9901, 0.9416], ["O", 0.7043, 0.6685, 0.6915], ["O", 0.367, 0.0495, 0.8604], ["O", 0.5495, 0.9283, 0.7434], ["O", 0.652, 0.3303, 0.6406], ["O", 0.8891, 0.1646, 0.7954], ["Sc", 0.0285, 0.2128, 0.8692], ["O", 0.8334, 0.12, 0.855], ["O", 0.3447, 0.6838, 0.641], ["Sc", 0.7652, 0.5857, 0.7264], ["Sc", 0.5263, 0.7454, 0.7285], ["O", 0.1912, 0.8651, 0.6415], ["O", 0.8296, 0.148, 0.6411], ["O", 0.4123, 0.0705, 0.7915], ["O", 0.5061, 0.0013, 0.6431], ["Sc", 0.4958, 0.0365, 0.826], ["O", 0.1848, 0.3601, 0.9593], ["O", 0.2156, 0.2366, 0.8576], ["O", 0.1785, 0.8408, 0.9616], ["O", 0.183, 0.5094, 0.9127], ["Sc", 0.1788, 0.6702, 0.9377], ["Sc", 0.2638, 0.0866, 0.7681], ["Ga", 0.9981, 0.054, 0.7146], ["Sc", 0.3925, 0.3781, 0.7227], ["O", 0.3273, 0.7981, 0.8201], ["O", 0.9681, 0.4303, 0.7469], ["O", 0.2839, 0.9212, 0.7465], ["O", 0.0151, 0.8879, 0.6946], ["O", 0.1457, 0.6627, 0.8621], ["O", 0.8197, 0.4895, 0.6959], ["Sc", 0.2979, 0.363, 0.8176], ["Sc", 0.6826, 0.6696, 0.9468], ["O", 0.2118, 0.0037, 0.9139], ["O", 0.4997, 0.4913, 0.9619], ["O", 0.3956, 0.3304, 0.9123], ["O", 0.3559, 0.5642, 0.8312], ["O", 0.991, 0.9797, 0.9602], ["Sc", 0.8532, 0.0124, 0.9352], ["Sc", 0.1712, 0.5829, 0.8209], ["O", 0.1484, 0.1729, 0.6886], ["O", 0.8929, 0.1302, 0.7386], ["O", 0.674, 0.843, 0.9616], ["O", 0.6732, 0.2002, 0.7532], ["Ga", 0.0556, 0.5053, 0.8831], ["O", 0.5133, 0.9109, 0.8591], ["Sc", 0.172, 0.0156, 0.665], ["O", 0.3385, 0.0017, 0.6897], ["Ga", 0.9957, 0.5187, 0.6791], ["O", 0.4847, 0.9817, 0.9596], ["O", 0.4325, 0.224, 0.7447], ["O", 0.4903, 0.3339, 0.6862], ["Ga", 0.5063, 0.3382, 0.9427], ["O", 0.5734, 0.9357, 0.8], ["O", 0.0069, 0.5014, 0.9604], ["Sc", 0.3415, 0.4857, 0.9318], ["Sc", 0.7174, 0.0576, 0.771], ["Sc", 0.5094, 0.1735, 0.6654], ["O", 0.2188, 0.3445, 0.743], ["O", 0.9448, 0.4839, 0.8096], ["Sc", 0.6745, 0.0037, 0.667], ["O", 0.9976, 0.1759, 0.9106], ["O", 0.3757, 0.4935, 0.6894], ["O", 0.638, 0.1404, 0.6944], ["O", 0.1598, 0.406, 0.794], ["Ga", 0.5998, 0.5523, 0.7806], ["Sc", 0.5156, 0.8423, 0.9341], ["Sc", 0.0115, 0.2132, 0.6639], ["O", 0.6631, 0.2249, 0.8168], ["Ga", 0.948, 0.5516, 0.7727], ["O", 0.3376, 0.1808, 0.642], ["Sc", 0.8454, 0.5085, 0.9321], ["Sc", 0.4865, 0.6582, 0.6626], ["O", 0.3486, 0.6659, 0.959], ["Sc", 0.6795, 0.686, 0.8884], ["O", 0.5285, 0.6649, 0.916], ["O", 0.156, 0.6537, 0.7785], ["O", 0.6696, 0.8317, 0.6428], ["O", 0.8558, 0.6736, 0.9618], ["O", 0.5064, 0.5009, 0.64]]}, "structure_after_r2scan": {"lattice_angstrom": [[9.567, 5.524, 0.0], [-9.567, 5.524, 0.0], [0.0, 0.0, 46.669]], "sites_fractional": [["Ga", 0.9993, 0.5012, 0.6031], ["Ga", 0.1679, 0.8334, 0.6019], ["Ga", 0.0007, 0.9987, 0.601], ["Ga", 0.1674, 0.3332, 0.6009], ["Ga", 0.3334, 0.6674, 0.6027], ["Ga", 0.3333, 0.1678, 0.6001], ["Ga", 0.5012, 0.5013, 0.5997], ["Ga", 0.6673, 0.8338, 0.6025], ["Ga", 0.5011, 0.9988, 0.6025], ["Ga", 0.6671, 0.3328, 0.6004], ["Ga", 0.8346, 0.6666, 0.6008], ["Ga", 0.8325, 0.1654, 0.6023], ["N", 0.1678, 0.6671, 0.5883], ["N", 0.3361, 0.0014, 0.588], ["N", 0.1662, 0.1657, 0.587], ["N", 0.3333, 0.5016, 0.5878], ["N", 0.5014, 0.8336, 0.5883], ["N", 0.4997, 0.3337, 0.5868], ["N", 0.6676, 0.669, 0.5874], ["N", 0.8334, 0.9989, 0.588], ["N", 0.6667, 0.1651, 0.588], ["N", 0.8334, 0.4997, 0.5874], ["N", 0.0019, 0.8324, 0.5875], ["N", 0.9994, 0.3332, 0.5886], ["Ga", 0.1668, 0.6666, 0.5463], ["Ga", 0.334, 1.0, 0.546], ["Ga", 0.1664, 0.1665, 0.5455], ["Ga", 0.3331, 0.5006, 0.5458], ["Ga", 0.5003, 0.8334, 0.5463], ["Ga", 0.5, 0.3333, 0.5453], ["Ga", 0.6671, 0.6677, 0.5457], ["Ga", 0.8331, 0.9997, 0.5461], ["Ga", 0.6666, 0.166, 0.546], ["Ga", 0.8338, 0.5002, 0.5458], ["Ga", 0.0005, 0.8332, 0.5458], ["Ga", 0.9996, 0.3334, 0.5464], ["N", 0.0, 0.5, 0.5318], ["N", 0.1667, 0.8333, 0.5318], ["N", 0.0, 0.0, 0.5318], ["N", 0.1667, 0.3333, 0.5318], ["N", 0.3333, 0.6667, 0.5318], ["N", 0.3333, 0.1667, 0.5318], ["N", 0.5, 0.5, 0.5318], ["N", 0.6667, 0.8333, 0.5318], ["N", 0.5, 0.0, 0.5318], ["N", 0.6667, 0.3333, 0.5318], ["N", 0.8333, 0.6667, 0.5318], ["N", 0.8333, 0.1667, 0.5318], ["Ga", 0.0, 0.5, 0.4899], ["Ga", 0.1667, 0.8333, 0.4899], ["Ga", 0.0, 0.0, 0.4899], ["Ga", 0.1667, 0.3333, 0.4899], ["Ga", 0.3333, 0.6667, 0.4899], ["Ga", 0.3333, 0.1667, 0.4899], ["Ga", 0.5, 0.5, 0.4899], ["Ga", 0.6667, 0.8333, 0.4899], ["Ga", 0.5, 0.0, 0.4899], ["Ga", 0.6667, 0.3333, 0.4899], ["Ga", 0.8333, 0.6667, 0.4899], ["Ga", 0.8333, 0.1667, 0.4899], ["N", 0.1667, 0.6667, 0.4762], ["N", 0.3333, 1.0, 0.4762], ["N", 0.1667, 0.1667, 0.4762], ["N", 0.3333, 0.5, 0.4762], ["N", 0.5, 0.8333, 0.4762], ["N", 0.5, 0.3333, 0.4762], ["N", 0.6667, 0.6667, 0.4762], ["N", 0.8333, 1.0, 0.4762], ["N", 0.6667, 0.1667, 0.4762], ["N", 0.8333, 0.5, 0.4762], ["N", 0.0, 0.8333, 0.4762], ["N", 1.0, 0.3333, 0.4762], ["Ga", 0.1667, 0.6667, 0.4343], ["Ga", 0.3333, 1.0, 0.4343], ["Ga", 0.1667, 0.1667, 0.4343], ["Ga", 0.3333, 0.5, 0.4343], ["Ga", 0.5, 0.8333, 0.4343], ["Ga", 0.5, 0.3333, 0.4343], ["Ga", 0.6667, 0.6667, 0.4343], ["Ga", 0.8333, 1.0, 0.4343], ["Ga", 0.6667, 0.1667, 0.4343], ["Ga", 0.8333, 0.5, 0.4343], ["Ga", 0.0, 0.8333, 0.4343], ["Ga", 1.0, 0.3333, 0.4343], ["N", 0.0, 0.5, 0.4205], ["N", 0.1667, 0.8333, 0.4205], ["N", 0.0, 0.0, 0.4205], ["N", 0.1667, 0.3333, 0.4205], ["N", 0.3333, 0.6667, 0.4205], ["N", 0.3333, 0.1667, 0.4205], ["N", 0.5, 0.5, 0.4205], ["N", 0.6667, 0.8333, 0.4205], ["N", 0.5, 0.0, 0.4205], ["N", 0.6667, 0.3333, 0.4205], ["N", 0.8333, 0.6667, 0.4205], ["N", 0.8333, 0.1667, 0.4205], ["Ga", 0.0, 0.5, 0.3786], ["Ga", 0.1667, 0.8333, 0.3786], ["Ga", 0.0, 0.0, 0.3786], ["Ga", 0.1667, 0.3333, 0.3786], ["Ga", 0.3333, 0.6667, 0.3786], ["Ga", 0.3333, 0.1667, 0.3786], ["Ga", 0.5, 0.5, 0.3786], ["Ga", 0.6667, 0.8333, 0.3786], ["Ga", 0.5, 0.0, 0.3786], ["Ga", 0.6667, 0.3333, 0.3786], ["Ga", 0.8333, 0.6667, 0.3786], ["Ga", 0.8333, 0.1667, 0.3786], ["N", 0.1667, 0.6667, 0.3649], ["N", 0.3333, 1.0, 0.3649], ["N", 0.1667, 0.1667, 0.3649], ["N", 0.3333, 0.5, 0.3649], ["N", 0.5, 0.8333, 0.3649], ["N", 0.5, 0.3333, 0.3649], ["N", 0.6667, 0.6667, 0.3649], ["N", 0.8333, 1.0, 0.3649], ["N", 0.6667, 0.1667, 0.3649], ["N", 0.8333, 0.5, 0.3649], ["N", 0.0, 0.8333, 0.3649], ["N", 1.0, 0.3333, 0.3649], ["H", 0.3333, 1.0, 0.343], ["H", 0.1667, 0.1667, 0.343], ["H", 0.3333, 0.5, 0.343], ["H", 0.5, 0.8333, 0.343], ["H", 0.6667, 0.6667, 0.343], ["H", 0.6667, 0.1667, 0.343], ["H", 0.8333, 0.5, 0.343], ["H", 0.0, 0.8333, 0.343], ["H", 1.0, 0.3333, 0.343], ["Ga", 0.9987, 0.4985, 0.0001], ["Ga", 0.1664, 0.8342, 0.0016], ["Ga", 0.998, 0.9991, 0.9988], ["Ga", 0.1667, 0.3346, 0.9984], ["Ga", 0.3346, 0.6662, 0.999], ["Ga", 0.3343, 0.1647, 0.9998], ["Ga", 0.4959, 0.4971, 0.0023], ["Ga", 0.6668, 0.8385, 0.0011], ["Ga", 0.4975, 1.0, 0.9987], ["Ga", 0.6651, 0.3346, 0.998], ["Ga", 0.8381, 0.6677, 0.001], ["Ga", 0.8339, 0.1671, 0.9996], ["N", 0.1673, 0.6661, 0.0132], ["N", 0.3333, 1.0, 0.0142], ["N", 0.1672, 0.1671, 0.0121], ["N", 0.3315, 0.5003, 0.014], ["N", 0.4982, 0.8341, 0.0136], ["N", 0.4996, 0.3321, 0.0139], ["N", 0.6669, 0.6675, 0.0129], ["N", 0.8342, 0.0016, 0.0141], ["N", 0.6654, 0.1678, 0.012], ["N", 0.8318, 0.4979, 0.0136], ["N", 0.0008, 0.8351, 0.0144], ["N", 0.0007, 0.3334, 0.0136], ["Ga", 0.1669, 0.6663, 0.0553], ["Ga", 0.3338, 0.0003, 0.0558], ["Ga", 0.1667, 0.1669, 0.0547], ["Ga", 0.3322, 0.5, 0.0557], ["Ga", 0.4993, 0.8335, 0.0554], ["Ga", 0.5002, 0.3326, 0.0557], ["Ga", 0.667, 0.6672, 0.0555], ["Ga", 0.834, 0.0007, 0.0556], ["Ga", 0.6665, 0.1669, 0.0547], ["Ga", 0.8329, 0.4991, 0.0555], ["Ga", 0.0002, 0.8341, 0.0559], ["Ga", 0.0003, 0.3332, 0.0553], ["N", 0.0, 0.5, 0.0694], ["N", 0.1667, 0.8333, 0.0694], ["N", 0.0, 0.0, 0.0694], ["N", 0.1667, 0.3333, 0.0694], ["N", 0.3333, 0.6667, 0.0694], ["N", 0.3333, 0.1667, 0.0694], ["N", 0.5, 0.5, 0.0694], ["N", 0.6667, 0.8333, 0.0694], ["N", 0.5, 0.0, 0.0694], ["N", 0.6667, 0.3333, 0.0694], ["N", 0.8333, 0.6667, 0.0694], ["N", 0.8333, 0.1667, 0.0694], ["Ga", 0.0, 0.5, 0.1113], ["Ga", 0.1667, 0.8333, 0.1113], ["Ga", 0.0, 0.0, 0.1113], ["Ga", 0.1667, 0.3333, 0.1113], ["Ga", 0.3333, 0.6667, 0.1113], ["Ga", 0.3333, 0.1667, 0.1113], ["Ga", 0.5, 0.5, 0.1113], ["Ga", 0.6667, 0.8333, 0.1113], ["Ga", 0.5, 0.0, 0.1113], ["Ga", 0.6667, 0.3333, 0.1113], ["Ga", 0.8333, 0.6667, 0.1113], ["Ga", 0.8333, 0.1667, 0.1113], ["N", 0.1667, 0.6667, 0.125], ["N", 0.3333, 1.0, 0.125], ["N", 0.1667, 0.1667, 0.125], ["N", 0.3333, 0.5, 0.125], ["N", 0.5, 0.8333, 0.125], ["N", 0.5, 0.3333, 0.125], ["N", 0.6667, 0.6667, 0.125], ["N", 0.8333, 1.0, 0.125], ["N", 0.6667, 0.1667, 0.125], ["N", 0.8333, 0.5, 0.125], ["N", 0.0, 0.8333, 0.125], ["N", 1.0, 0.3333, 0.125], ["Ga", 0.1667, 0.6667, 0.167], ["Ga", 0.3333, 1.0, 0.167], ["Ga", 0.1667, 0.1667, 0.167], ["Ga", 0.3333, 0.5, 0.167], ["Ga", 0.5, 0.8333, 0.167], ["Ga", 0.5, 0.3333, 0.167], ["Ga", 0.6667, 0.6667, 0.167], ["Ga", 0.8333, 1.0, 0.167], ["Ga", 0.6667, 0.1667, 0.167], ["Ga", 0.8333, 0.5, 0.167], ["Ga", 0.0, 0.8333, 0.167], ["Ga", 1.0, 0.3333, 0.167], ["N", 0.0, 0.5, 0.1807], ["N", 0.1667, 0.8333, 0.1807], ["N", 0.0, 0.0, 0.1807], ["N", 0.1667, 0.3333, 0.1807], ["N", 0.3333, 0.6667, 0.1807], ["N", 0.3333, 0.1667, 0.1807], ["N", 0.5, 0.5, 0.1807], ["N", 0.6667, 0.8333, 0.1807], ["N", 0.5, 0.0, 0.1807], ["N", 0.6667, 0.3333, 0.1807], ["N", 0.8333, 0.6667, 0.1807], ["N", 0.8333, 0.1667, 0.1807], ["Ga", 0.0, 0.5, 0.2226], ["Ga", 0.1667, 0.8333, 0.2226], ["Ga", 0.0, 0.0, 0.2226], ["Ga", 0.1667, 0.3333, 0.2226], ["Ga", 0.3333, 0.6667, 0.2226], ["Ga", 0.3333, 0.1667, 0.2226], ["Ga", 0.5, 0.5, 0.2226], ["Ga", 0.6667, 0.8333, 0.2226], ["Ga", 0.5, 0.0, 0.2226], ["Ga", 0.6667, 0.3333, 0.2226], ["Ga", 0.8333, 0.6667, 0.2226], ["Ga", 0.8333, 0.1667, 0.2226], ["N", 0.1667, 0.6667, 0.2363], ["N", 0.3333, 1.0, 0.2363], ["N", 0.1667, 0.1667, 0.2363], ["N", 0.3333, 0.5, 0.2363], ["N", 0.5, 0.8333, 0.2363], ["N", 0.5, 0.3333, 0.2363], ["N", 0.6667, 0.6667, 0.2363], ["N", 0.8333, 1.0, 0.2363], ["N", 0.6667, 0.1667, 0.2363], ["N", 0.8333, 0.5, 0.2363], ["N", 0.0, 0.8333, 0.2363], ["N", 1.0, 0.3333, 0.2363], ["H", 0.3333, 1.0, 0.2582], ["H", 0.1667, 0.1667, 0.2582], ["H", 0.3333, 0.5, 0.2582], ["H", 0.5, 0.8333, 0.2582], ["H", 0.6667, 0.6667, 0.2582], ["H", 0.6667, 0.1667, 0.2582], ["H", 0.8333, 0.5, 0.2582], ["H", 0.0, 0.8333, 0.2582], ["H", 1.0, 0.3333, 0.2582], ["O", 0.6896, 0.4958, 0.7699], ["O", 0.9993, 0.5099, 0.6412], ["Sc", 0.2758, 0.1625, 0.8846], ["O", 0.4418, 0.4047, 0.7991], ["O", 0.9616, 0.3433, 0.6912], ["Sc", 0.317, 0.8454, 0.7761], ["Sc", 0.5358, 0.286, 0.7812], ["O", 0.8899, 0.3923, 0.907], ["O", 0.5196, 0.5543, 0.7376], ["O", 0.3257, 0.6824, 0.7525], ["Sc", 0.0081, 0.8476, 0.9332], ["O", 0.5022, 0.8122, 0.6927], ["O", 0.3273, 0.8385, 0.9144], ["O", 0.8221, 0.8236, 0.9141], ["Sc", 0.0824, 0.7893, 0.722], ["Sc", 0.4973, 0.7652, 0.8222], ["Ga", 0.6619, 0.9629, 0.8701], ["Sc", 0.8017, 0.2783, 0.721], ["O", 0.8512, 0.1675, 0.9605], ["O", 0.0028, 0.9863, 0.6405], ["O", 0.1759, 0.3197, 0.6403], ["O", 0.0101, 0.6768, 0.9171], ["O", 0.1298, 0.678, 0.6945], ["O", 0.3679, 0.1615, 0.9604], ["O", 0.033, 0.0448, 0.7485], ["O", 0.0212, 0.3879, 0.8525], ["Sc", 0.6733, 0.4944, 0.6624], ["O", 0.9069, 0.6848, 0.7442], ["Sc", 0.2877, 0.8521, 0.8696], ["O", 0.1508, 0.1874, 0.7954], ["Sc", 0.1394, 0.5083, 0.7548], ["O", 0.5765, 0.7293, 0.7842], ["Sc", 0.8361, 0.8285, 0.6642], ["O", 0.649, 0.7948, 0.855], ["Sc", 0.3087, 0.813, 0.6672], ["O", 0.8169, 0.6666, 0.6401], ["Sc", 0.4494, 0.0773, 0.7267], ["O", 0.6595, 0.3595, 0.9581], ["O", 0.8555, 0.0175, 0.6877], ["Sc", 0.0102, 0.2057, 0.7696], ["O", 0.6653, 0.962, 0.9094], ["Sc", 0.8362, 0.2948, 0.8245], ["O", 0.6814, 0.5418, 0.9134], ["Sc", 0.995, 0.3285, 0.9367], ["Ga", 0.3413, 0.3433, 0.6597], ["Ga", 0.3206, 0.9864, 0.941], ["O", 0.6853, 0.6615, 0.689], ["O", 0.3447, 0.0572, 0.8615], ["O", 0.5028, 0.9457, 0.7459], ["O", 0.6483, 0.3279, 0.6395], ["O", 0.8533, 0.174, 0.7972], ["Sc", 0.9979, 0.2101, 0.8684], ["O", 0.8002, 0.1235, 0.8554], ["O", 0.3518, 0.6871, 0.6423], ["Sc", 0.7216, 0.5703, 0.7248], ["Sc", 0.5067, 0.7654, 0.7376], ["O", 0.19, 0.8578, 0.6413], ["O", 0.8263, 0.1461, 0.6418], ["O", 0.3701, 0.0778, 0.792], ["O", 0.5052, 0.9985, 0.6432], ["Sc", 0.4586, 0.0414, 0.8258], ["O", 0.1733, 0.3576, 0.9592], ["O", 0.1873, 0.2377, 0.858], ["O", 0.167, 0.8388, 0.9615], ["O", 0.1695, 0.5072, 0.9125], ["Sc", 0.1655, 0.6682, 0.9377], ["Sc", 0.2173, 0.0898, 0.769], ["Ga", 0.0019, 0.0394, 0.711], ["Sc", 0.3392, 0.367, 0.7214], ["O", 0.2814, 0.8171, 0.8214], ["O", 0.93, 0.4383, 0.748], ["O", 0.2404, 0.9301, 0.7458], ["O", 0.0108, 0.8833, 0.6944], ["O", 0.1211, 0.6615, 0.863], ["O", 0.8023, 0.4854, 0.6952], ["Sc", 0.2543, 0.3717, 0.8166], ["Sc", 0.6701, 0.6669, 0.9459], ["O", 0.1954, 0.9998, 0.9139], ["O", 0.4892, 0.4896, 0.9618], ["O", 0.3807, 0.3309, 0.9126], ["O", 0.3253, 0.5828, 0.8279], ["O", 0.9772, 0.9772, 0.96], ["Sc", 0.8382, 0.0092, 0.9348], ["Sc", 0.1369, 0.5969, 0.8202], ["O", 0.1556, 0.1752, 0.6893], ["O", 0.8259, 0.1375, 0.7424], ["O", 0.662, 0.8405, 0.9611], ["O", 0.6268, 0.2225, 0.7507], ["Ga", 0.0404, 0.5035, 0.8835], ["O", 0.4856, 0.9092, 0.8576], ["Sc", 0.1714, 0.0088, 0.6639], ["O", 0.332, 0.0001, 0.6883], ["Ga", 0.9791, 0.5125, 0.6789], ["O", 0.4722, 0.9782, 0.9594], ["O", 0.3814, 0.2262, 0.7451], ["O", 0.4846, 0.3306, 0.6853], ["Ga", 0.4922, 0.3354, 0.9426], ["O", 0.5279, 0.937, 0.8], ["O", 0.9953, 0.499, 0.9603], ["Sc", 0.3289, 0.4847, 0.9317], ["Sc", 0.6751, 0.0901, 0.7732], ["Sc", 0.5057, 0.1717, 0.6643], ["O", 0.1723, 0.352, 0.7414], ["O", 0.9095, 0.4948, 0.8111], ["Sc", 0.6676, 0.0025, 0.6691], ["O", 0.9799, 0.1725, 0.91], ["O", 0.3491, 0.4777, 0.6866], ["O", 0.6229, 0.1385, 0.6943], ["O", 0.1206, 0.4187, 0.7935], ["Ga", 0.5574, 0.5595, 0.7773], ["Sc", 0.5004, 0.8382, 0.934], ["Sc", 0.0033, 0.2211, 0.6658], ["O", 0.6322, 0.2224, 0.8119], ["Ga", 0.9054, 0.556, 0.7737], ["O", 0.3313, 0.1751, 0.6408], ["Sc", 0.831, 0.5057, 0.9317], ["Sc", 0.4896, 0.6564, 0.667], ["O", 0.3368, 0.6625, 0.9587], ["Sc", 0.6669, 0.6913, 0.8877], ["O", 0.5151, 0.6626, 0.9157], ["O", 0.1144, 0.6684, 0.7778], ["O", 0.6679, 0.8328, 0.6436], ["O", 0.8433, 0.6714, 0.9612], ["O", 0.4997, 0.4989, 0.6398]]}, "definitions": "The barrier for holes is the channel's valence edge less the insulator's, and that for electrons is the insulator's conduction edge less the channel's. By our own rule, the glass's valence edge passes over one filled level for every 20 anions, which in oxides usually puts it 0.2 to 0.7 eV under the highest, and with nitrogen can put it further. Its conduction edge passes over up to as many empty levels that are spread over fewer than ten atoms.", "run_times": ["r²SCAN and HSE06 on the channel's crystal (4 atoms): 11 s on 16 vCPUs (Intel Xeon).", "melt, quench and vibrations of the glass with PET-MAD, 6 runs (110 atoms): 1,062 to 2,281 s each on 4 vCPUs (AMD EPYC, Intel Xeon).", "r²SCAN relaxation of the glass in the DFT code, 6 runs (110 atoms): 134 to 514 s each on 16 vCPUs (AMD EPYC, Intel Xeon).", "levels of the glass in the DFT code, once with HSE06 and twice with dielectric-dependent PBE0, 6 runs (110 atoms): 284 to 524 s each on 16 vCPUs (AMD EPYC, Intel Xeon).", "melt and quench of the insulator on the channel with PET-MAD, 10 runs (292 atoms): 1,107 to 1,439 s each on 16 vCPUs (AMD EPYC).", "r²SCAN relaxation of the stack in the DFT code, 10 runs (382 atoms): 378 to 1,199 s each on 16 vCPUs (Intel Xeon)."]}